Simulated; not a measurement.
{"formula": "YbOBr", "space_group": "P4/nmm", "property": "refractive index and optical absorption", "method": {"name": "r²SCAN+rVV10 by independent particles, moved to HSE06's gap, without excitons, local fields, phonons or spin–orbit coupling", "program": "dft", "known_error": "We have no test on compounds of ytterbium, and in our tests on 54 other crystals with direct gaps over 1.2 eV, it missed the refractive index measured below the gap by 3% on average."}, "notes": ["Spin–orbit coupling, which is left out, splits a partly filled f shell, and may change the gap and this spectrum markedly.", "The onsets share the error of HSE06's gap. We have no test on such magnets, and in our tests on 44 magnetic insulators of 3d metals HSE06 missed the measured gap by 0.7 eV on average.", "The remaining notes are on the crystal's structure and ground state.", "r²SCAN binds trivalent Yb too weakly, by about 0.6 eV for each Yb atom beyond its usual error, and divalent YbCl₂ by 0.4, in our tests against measurement. It also puts Yb's filled 4f levels too high, which narrows the gap of a compound of divalent Yb or closes it.", "The ground state's two gaps alone don't show whether spin–orbit coupling has inverted the bands.", "Beside the open 4f shell of trivalent Ce, Eu or Yb, the gap in r²SCAN+rVV10 usually opens at the 4f levels, and was 4 to 8 times too narrow in our tests on five oxides.", "r²SCAN+rVV10 can choose the wrong magnetic order, or give one to a crystal that really has none."], "caution": "Some of these results are doubtful; see the notes after them.", "values": {"refractive_index_at_long_wavelengths": 1.96, "electronic_permittivity": 3.84, "refractive_index_at_589_nm": 2.01, "refractive_index_at_589_nm_by_polarisation": {"across c": 2.07, "along c": 1.89}, "birefringence_at_long_wavelengths": 0.15, "birefringence_at_589_nm": 0.182, "abbe_number": 21, "onset_of_direct_absorption_at_1_per_μm_eV": 3.62, "onset_above_band_gap_eV": 0.0, "onset_of_direct_absorption_at_10_per_μm_eV": 3.63, "direct_absorption_at_589_nm_per_μm": 0, "efficiency_of_an_ideal_solar_cell_0.5_μm_thick_by_direct_absorption_percent": 0.8}, "structure": {"origin_choice": 2, "cell": {"a": 3.746, "c": 8.318}, "sites": [["Yb", "2c", 0.25, 0.25, 0.1362], ["O", "2a", 0.75, 0.25, 0], ["Br", "2c", 0.25, 0.25, 0.6687]], "relaxed_in": "r²SCAN+rVV10", "starting_structure": "a measured one from the Crystallography Open Database"}, "ground_state": {"method": "r²SCAN+rVV10", "program": "dft", "energy_above_hull_meV_per_atom": 5, "magnetic_order": "ferromagnetic", "kind_of_order_is_decided_in_this_method": false}, "notes_on_the_results": {"notes": ["The shift to HSE06's gap, of 3.34 eV, is probably set by d or f levels. It would then be false for the other transitions, and this spectrum far from the real one.", "Every transition is moved up by 3.34 eV, which makes the least direct gap 3.62 eV, as in HSE06. That is also its band gap.", "The transition across r²SCAN+rVV10's least direct gap, at Γ, is weak: its Kane energy 2|p|²/m is 0.06 eV, as a mean over polarisations (0.10 across c and 0.00 along c). Several states lie at each end, and the Kane energy is summed over those at one end. No transition at that point up to 3.0 eV higher has a mean Kane energy of 1 eV. But absorption is strong just above that gap, so the transition across the least direct gap doesn't describe the edge.", "Some polarisation reaches 1 per μm at 3.62 eV, and at 3.70 eV all of them do, a spread of 0.08 eV. By axis, it is first reached at 3.62 eV across c and 3.70 eV along c.", "Up to 11 eV, the mean ε₂, smoothed, has peaks of 2.6 at 3.8 eV, 0.70 at 5.6 eV and 6.4 at 10.1 eV.", "The shift exceeds the gap that it corrects, so the strength of the absorption near the edge is uncertain. Where that absorption is strong, the index is uncertain too, even at long wavelengths. In a magnet one shift for all transitions is crude, and those within an ion's own shell, which colour many such crystals, are missing. Local fields would lower the index and the absorption most for light polarised perpendicular to its layers. In our tests on four layered semiconductors, that index less the one within the layers was 0.2 to 0.6 too high, so a large birefringence may be half the real one, and a small one many times too small or of the wrong sign. r²SCAN+rVV10 misplaces the f levels of Yb, so the transitions from or to them are unreliable.", "The remaining notes are on the crystal's structure and ground state.", "The crystal lies 5 meV per atom above another structure of this formula, one built by analogy with a form of YbOCl, in space group R-3m.", "The magnetic order is undecided, since the lowest states are too close to rank with confidence."]}, "run_times": {"this_property": ["HSE06 single point (6 atoms, 64 k-points, spin-polarised): 29 s on 16 vCPUs (AMD EPYC).", "r²SCAN+rVV10 single point with independent-particle optics, 2 runs (6 atoms, 512 k-points, spin-polarised): 59 s (1 k-point for the optics, 18 empty bands) and 3.5 min (34 empty bands) on 4 vCPUs (AMD EPYC).", "Together these used 26 vCPU-minutes."]}}